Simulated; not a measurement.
{"formula": "Zr5S4", "space_group": "I4/m", "property": "plasma frequency and Fermi velocity", "method": {"name": "r²SCAN", "program": "The DFT code and BoltzTraP2 26.3.1", "known_error": "In our tests on 28 metals, its plasma frequencies missed the measured ones by 13% in the median and were mostly too high, most of all in the magnets Fe and FeSn, at 1.7 and 2.6 times the measured."}, "notes": ["BoltzTraP2 interpolated the bands from 527 irreducible k-points. The sums over the Fermi surface are at 300 K, without spin–orbit coupling. The plasma frequency is Drude's, unscreened. All electrons are taken to have one mean free path λ, which isn't calculated. Correlations that make electrons heavier are left out."], "structure": {"cell": {"a": 10.199, "c": 3.56}, "sites": [["Zr", "2a", 0, 0, 0], ["Zr", "8h", 0.2983, 0.3718, 0], ["S", "8h", 0.0617, 0.259, 0]], "relaxed_in": "r²SCAN", "starting_structure": "a calculated one from the Alexandria database"}, "values": {"plasma_frequency_eV": 2.3, "rms_fermi_velocity_1e5_m_per_s": 2.37, "resistivity_times_mean_free_path_1e-16_ohm_m2": 24.7, "lowest_plasma_frequency_eV": 2.24, "highest_plasma_frequency_eV": 2.34, "resistivity_times_mean_free_path_along_best_axis_1e-16_ohm_m2": 24.2, "resistivity_times_mean_free_path_along_worst_axis_1e-16_ohm_m2": 25.0}, "ground_state": {"method": "r²SCAN", "program": "dft", "energy_above_hull_meV_per_atom": 210, "magnetic_order": "none"}, "notes_on_the_results": {"notes": ["The plasma frequency is 2.34 eV in the ab plane and 2.24 along c, with a root mean square of 2.30. On their own k-mesh, these sums have 0.74 states per eV and atom at the Fermi level.", "The resistivity times λ is 25.0 × 10⁻¹⁶ Ω m² in the ab plane and 24.2 along c, with a harmonic mean of 24.7."]}, "run_times": {"this_property": ["r²SCAN single point with band energies, 5 runs (9 atoms, 324 k-points): from 8 s (bands at 96 k-points) to 13 s (bands at 527 k-points) on 16 vCPUs (AMD EPYC), summing to 52 s.", "BoltzTraP2, band interpolation and Boltzmann transport, 3 runs (9 atoms, 5 bands): from 3 s (96 irreducible k-points) to 4 s (527 irreducible k-points) on 4 vCPUs (AMD EPYC), summing to 10 s.", "Together these used 15 vCPU-minutes."]}}